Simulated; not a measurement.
{"formula": "Na3Pa2TiSe6", "space_group": "C2/m", "property": "magnetic ground state among collinear orders", "method": {"name": "r²SCAN", "program": "dft", "known_error": "On compounds of Ce, Yb and the actinides in our tests, it told rightly whether a magnet has a net moment or is an antiferromagnet in 29 of 41, and gave moments to 30 of 43 that have no magnetic order. Its competing phases and elements may have used any of our builds. Put on one zero, their energies agreed within 0.13 meV per atom in nine of ten, but about one magnetic run in fifty ended in another state."}, "notes": ["The moments are spins alone, and a site's is that within a sphere whose radius is about 0.4 of its atom's shortest bond.", "A label such as Se3 counts that element's sites, in the structure's order.", "The values with spin–orbit coupling rest on a further run, with no atom moved and the spins started along c. All the others leave it out.", "Few compounds of Pa have been made, so a missing competing phase is likelier than usual.", "A partly filled 5f shell has several states in r²SCAN, and a calculation can end in one that is up to 0.1 eV per atom above the lowest, with another gap and another ranking of the magnetic orders.", "The moments on protactinium are the spins alone, without the orbital moment, which opposes the spin and is usually as large or larger. The real moments on protactinium, and their order, may be quite different, or they may vanish.", "r²SCAN puts the filled 5f levels of protactinium too high and the empty ones too low, which can close a gap.", "Without a U, r²SCAN can turn an insulating sulfide or selenide with moments into a metal, as r²SCAN did GaV₄S₈ in our tests, though most such metals had no gap in HSE06 either.", "r²SCAN can give a metal moments that are too large, or that the real one lacks, and can choose the wrong order."], "caution": "Some of these results are doubtful; see the notes after them.", "structure": {"cell": {"a": 18.294, "b": 4.001, "c": 8.498, "beta": 107.73}, "sites": [["Na", "2a", 0, 0, 0], ["Na", "4i", 0.3325, 0, 0.6685], ["Pa", "4i", 0.3385, 0, 0.1792], ["Ti", "2c", 0, 0, 0.5], ["Se", "4i", 0.1578, 0, 0.577], ["Se", "4i", 0.1698, 0, 0.0753], ["Se", "4i", 0.4997, 0, 0.7221]], "relaxed_in": "r²SCAN", "starting_structure": "a calculated one from the Alexandria database"}, "values": {"magnetic_order": "antiferromagnetic", "kind_of_order_is_decided_in_this_method": false, "net_moment_μB_per_formula_unit": 0.0, "site_moments_μB": {"Pa": [1.16, -1.16], "Ti": [1.36, -1.36], "Se3": [0.03, -0.03]}, "with_spin_orbit": {"sizes_of_spin_moments_μB": {"Pa": 1.07, "Ti": 1.38}}, "without_it_on_the_same_k_points": {"sizes_of_spin_moments_μB": {"Pa": 1.16, "Ti": 1.36}}, "list_of_orders": [{"order": "the ground state's order (spins opposed in none of the Pa–Ti pairs at 3.91 Å, none of the Pa–Pa pairs at 4.21 Å and all at 7.42 Å)", "energy_meV_per_magnetic_atom": -2.9}, {"order": "spins opposed in none of the Pa–Ti pairs at 3.91 Å, none of the Pa–Pa pairs at 4.21 Å and half at 7.42 Å", "energy_meV_per_magnetic_atom": -1.4}, {"order": "parallel spins", "energy_meV_per_magnetic_atom": 0}, {"order": "spins opposed in all of the Pa–Ti pairs at 3.91 Å, none of the Pa–Pa pairs at 4.21 Å and all at 7.42 Å", "energy_meV_per_magnetic_atom": 44}, {"order": "Pa opposed to Ti (spins opposed in all of the Pa–Ti pairs at 3.91 Å, none of the Pa–Pa pairs at 4.21 Å and none at 7.42 Å)", "energy_meV_per_magnetic_atom": 44}]}, "ground_state": {"method": "r²SCAN", "program": "dft", "energy_above_hull_meV_per_atom": 38}, "notes_on_the_results": {"notes": ["By their coarse meshes of k-points, the list's energies can be several meV off.", "The magnetic order is undecided, since the lowest states are too close to rank with confidence. One of them has a net moment of 5.0 μB per formula unit, and the values are for another. Spins are parallel out to 7.06 Å, and opposed in all of the Pa–Pa pairs at 7.42 Å and in all of the Pa–Ti pairs at 7.49 Å.", "This is the lowest state found from 15 collinear starts. The list's distances and energies, per Pa or Ti atom, are from rougher runs with fewer k-points, on the structure relaxed from parallel spins. With the full k-points, and relaxed only where that promised a gain, this state lies 3.0 meV per Pa or Ti atom below parallel spins. Relaxing this order promised next to no gain, so its structure is the one to which the parallel start relaxed. The list leaves out further states, from +37 up."]}}